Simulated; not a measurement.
{"formula": "CrAsS", "space_group": "Pca2_1", "property": "electric field gradients and quadrupole couplings", "method": {"name": "r²SCAN", "program": "dft", "known_error": "In our tests on 74 crystals, none a known magnet or with a U, 83 quadrupole couplings lay typically 10% from the measured ones, but small ones can be far off, and in four salts with nearly degenerate d orbitals Fe's Mössbauer splittings were mostly 1.6 to 3 times too large."}, "notes": ["The gradients are for atoms at rest. Vzz is the tensor's principal value of largest size. A coupling is the size of eQVzz/h, for the isotope's tabulated quadrupole moment Q (Stone, IAEA, INDC(NDS)-0833, 2021).", "The gradients are those of the magnetic state, whose order, uneven filling of the orbitals or slight distortion can give a site a gradient or an asymmetry that the structure's symmetry forbids. Where it makes a site's atoms differ, the largest is given. An NQR line leaves out the hyperfine field of that order, which would split it.", "The remaining notes are on the crystal's structure and ground state.", "r²SCAN can choose the wrong magnetic order, or give one to a crystal that really has none."], "caution": "Some of these results are doubtful; see the notes after them.", "values": {"sites": {"Cr": {"Vzz_1e21_V_per_m2": -0.124, "asymmetry": 0.92, "isotope": "53Cr", "quadrupole_coupling_size_MHz": 0.45, "highest_NQR_line_MHz": 0.255}, "As": {"Vzz_1e21_V_per_m2": 36.9, "asymmetry": 0.05, "Vzz_axis": "towards a neighbouring S", "isotope": "75As", "quadrupole_coupling_size_MHz": 277, "highest_NQR_line_MHz": 139}, "S": {"Vzz_1e21_V_per_m2": 10.3, "asymmetry": 0.05, "isotope": "33S", "quadrupole_coupling_size_MHz": 17.4, "highest_NQR_line_MHz": 8.68}}}, "structure": {"cell": {"a": 5.943, "b": 5.96, "c": 5.939}, "sites": [["Cr", "4a", 0.0067, 0.2388, 0], ["As", "4a", 0.1146, 0.6366, 0.111], ["S", "4a", 0.1088, 0.1387, 0.3884]], "relaxed_in": "r²SCAN", "starting_structure": "a guess, made by putting other elements into a known structure and scaling its cell"}, "ground_state": {"method": "r²SCAN", "program": "dft", "energy_above_hull_meV_per_atom": 55, "magnetic_order": "ferromagnetic"}, "notes_on_the_results": {"notes": ["Among the atoms of As, Vzz lies along 4 different directions.", "By Löwdin's projections, As's p orbital along the axis of Vzz holds 0.80 electrons, and the two across it 1.36 each on average. These counts move charge from anions to cations, so they compare only between sites with like neighbours, and to about 0.03 electron. In our tests such counts followed large changes of a gradient, but not always those of about 10%.", "Where the asymmetry is near 1, Vzz's sign and axis say little.", "The remaining notes are on the crystal's structure and ground state.", "Without a U, the gap in r²SCAN of a compound with moments on an open d shell can be several times too narrow."]}, "run_times": {"this_property": ["r²SCAN single point with electric field gradients (12 atoms, 200 k-points, spin-polarised): 25 s on 16 vCPUs (AMD EPYC).", "r²SCAN single point (12 atoms, 200 k-points, spin-polarised): 34 s on 16 vCPUs (AMD EPYC).", "Together these used 16 vCPU-minutes."]}}